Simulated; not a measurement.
{"step": "Rh(CH2CHCHCH2)(Cp)* + O* → Rh(CH2CHCHCH)(Cp)* + OH*", "abbreviations": {"Cp": "cyclopentadienyl, C5H5"}, "face": "Rh(111)", "about": "Part of a network of reactions for the thermal atomic layer deposition of Rh on itself. The slab was cut from the crystal at rev-vdW-DF2's lattice (a = 3.811 Å), and is 6.6 Å thick, with its lowest 50% of atoms held. In rev-vdW-DF2's tests of this slab with Cl, CO and an adatom, a finer k-mesh than the energies' moved an energy of adsorption by up to 0.01 eV (0.6%), a wider cell (where the site was the same) by 0.04 eV (2.1%), and more held layers by 0.06 eV (3.0%), where the percentages are of those energies' mean size. The clean slab has no moment in rev-vdW-DF2, but r²SCAN+rVV10 has a magnetic state that is 3 meV an atom lower, which isn't used.", "method": "Plane-wave PAW DFT in our DFT code. rev-vdW-DF2 made the structures and vibrations, from starts that learned potentials proposed, and r²SCAN+rVV10, optB88-vdW and RPBE are single points on those structures. optB88-vdW is close kin to rev-vdW-DF2, so their agreement shows little, and RPBE has no dispersion, so it binds large fragments too weakly. A star marks what is adsorbed. Each fragment is alone in its cell on a clean face, where a film that grows is crowded and rough. Energies are electronic, with no zero-point energy unless they say so. The slab is Rh100, with its lowest 50 atoms held, in a cell of 1.57 nm² by 25 Å, with a dipole correction. Its k-mesh is 2×2 shifted for structures and 3×3 for energies, which are extrapolated from a Gaussian smearing of 0.2 eV. Each energy had a search for lower electronic states. rev-vdW-DF2's also tested for a magnet, and the other methods have spin only where it found one. Wavenumbers are with the slab held still, so by the reduced mass the stretch of a bond to one of its atoms is too low, by up to about half where that atom is much the lighter. Reactants and products are each at their lowest found, and apart, from runs that aren't among those timed here. For a metal complex that any cycle doses, a whole silane, H2, O2, O3 and N2O, that is only among the forms in which it lands from the gas. Atoms count as bonded within 1.22 times the sum of their covalent radii plus 0.1 Å, and hollows of different stacking aren't told apart.", "search": "The learned potential PET-MAD began 18 scans and 40 guesses with the bonds half made, and refined the lowest, which it also tried at 24 other places. Another learned potential climbed from 32 copies of the lowest tops. DFT tried 2 of the lowest paths, and a lower one may exist. Moves between sites and conformers are taken to be faster than the step. One calculator jumped between all these structures, which is the likely cause of any warning on its trajectory's energy.", "known_errors": ["Against 15 barriers of small molecules on Ru, Rh, Ir and NiAl, derived from measurements (three are those of functionals that match molecular beams, one of them RPBE), the mean absolute error was 0.41 eV (46% of the mean size) in rev-vdW-DF2, 0.50 (55%) in r²SCAN+rVV10, 0.35 (39%) in optB88-vdW and 0.16 (18%) in RPBE. On average rev-vdW-DF2 put the 7 from the gas 0.56 eV (77%) too low, the 5 splittings on the surface 0.29 eV (31%) too low and the 3 recombinations 0.28 eV (22%) too high. In rev-vdW-DF2, 29 differences between them of over 0.2 eV (0.87 on average) were 58% off, and 86% had the right sign. So rev-vdW-DF2 missed our pass mark (0.2 eV and 25%, with differences under 50% off and 85% right in sign). RPBE met it. Trends between faces are barely tested. No measured case had a halogen, a precursor or a large ligand, or was on Mo or a silicide.", "In all 26 whole reactions that were checked against tabulated enthalpies (of metal halides, carbonyls and RuO₄), all four methods put the way from the gaseous precursor to the film too far uphill, by a mean 1.6 to 1.9 eV a molecule (47% to 57% of the mean size). Their spread doesn't show this error, and how it's shared among the steps is unknown.", "A random 162 steps were searched again on PET-MAD alone, about three times as hard and from another seed. In rev-vdW-DF2 its top was over 0.1 eV lower (about 14% of a typical barrier) in 24, and that much higher in 11. Only 10 of the lower ones were converged saddles that lead to the products, and those were at most 0.5 eV lower.", "As a test of the program alone, VASP made r²SCAN+rVV10 single points on the same structures for 1099 steps of smaller fragments without spin. Its barriers differed from our DFT code's by a mean 0.004 eV (0.6% of their mean size), and by at most 0.03."], "outcome": "The top is a saddle that was converged on DFT's forces, with a negative curvature along its mode. DFT relaxations from its two sides gave the structures before and after it. Those could stop at 0.05 eV/Å, so either may be a shelf and no true minimum.", "top_above_the_reactants_eV": {"rev-vdW-DF2": 1.52, "r²SCAN+rVV10": 1.62, "optB88-vdW": 1.57, "RPBE": 1.81, "range": "0.29 eV, 18% of their mean size (0.10 eV without RPBE)"}, "reaction_energy_eV": {"rev-vdW-DF2": -0.37, "r²SCAN+rVV10": -0.43, "optB88-vdW": -0.36, "RPBE": -0.41, "range": "0.07 eV, 18% of their mean size (0.07 eV without RPBE)", "signs": "agree"}, "rates": {"about": "By transition-state theory, at kT/h over the highest in free energy of the top and the two sides, with no tunnelling, diffusion or count of equivalent paths. Where two fragments meet, a constant is per site, and is to be multiplied by both coverages. The adsorbate's atoms vibrate harmonically on a rigid slab, with imaginary modes and those under 50 cm⁻¹ raised to that, which understates the entropy of what is loosely bound.", "°C": [200, 300, 400], "forward": {"rev-vdW-DF2_zero_point_change_to_the_top_eV": -0.22, "rev-vdW-DF2_prefactor_over_the_top_at_300_°C_per_s": "2.1e+12", "log10_rate_constant_per_s": {"rev-vdW-DF2": [-1.6, 0.9, 2.6], "r²SCAN+rVV10": [-2.6, 0.1, 2.0], "optB88-vdW": [-2.1, 0.5, 2.3], "RPBE": [-4.7, -1.7, 0.5], "range": [3.1, 2.6, 2.1], "range_without_RPBE": [1.0, 0.8, 0.6]}}, "backward": {"rev-vdW-DF2_zero_point_change_to_the_top_eV": -0.24, "rev-vdW-DF2_prefactor_over_the_top_at_300_°C_per_s": "1.2e+12", "log10_rate_constant_per_s": {"rev-vdW-DF2": [-5.6, -2.5, -0.3], "r²SCAN+rVV10": [-7.3, -3.9, -1.5], "optB88-vdW": [-5.9, -2.8, -0.5], "RPBE": [-9.1, -5.4, -2.8], "range": [3.5, 2.9, 2.5], "range_without_RPBE": [1.7, 1.4, 1.2]}}}, "in_rev-vdW-DF2": {"apart": {"Rh(CH2CHCHCH2)(Cp)*": "Rh to 3 Rh; C to 1 Rh (×5)", "O*": "O to 3 Rh", "Rh(CH2CHCHCH)(Cp)*": "Rh to 3 Rh; C to 2 Rh; C to 1 Rh (×3)", "OH*": "O to 3 Rh"}, "along_the_path": {"before": {"eV_against_the_top_on_the_structures_mesh": -1.13, "parting_C2–H3_Å": 1.09, "forming_H3–O22_Å": 2.75, "bonded": "Rh to 3 Rh; C to 1 Rh (×3); C to 2 Rh; O to 3 Rh"}, "top": {"eV_against_the_top_on_the_structures_mesh": 0.0, "parting_C2–H3_Å": 1.31, "forming_H3–O22_Å": 1.39, "bonded": "Rh to 4 Rh; C to 1 Rh (×4); C to 2 Rh; O to 2 Rh"}, "after": {"eV_against_the_top_on_the_structures_mesh": -0.83, "parting_C2–H3_Å": 2.2, "forming_H3–O22_Å": 0.98, "bonded": "Rh to 4 Rh; C to 1 Rh (×4); C to 2 Rh; O to 2 Rh"}}, "at_the_top": {"bonds_to_the_slab_Å": {"Rh1–Rh(s)": [2.48, 2.52, 2.76, 2.95], "C2–Rh(s)": [2.22], "C9–Rh(s)": [2.14], "C14–Rh(s)": [2.17], "C16–Rh(s)": [2.27, 2.41], "C18–Rh(s)": [2.24], "O22–Rh(s)": [2.02, 2.02]}, "own_bonds_Å": {"Rh1–C2": 2.18, "C2–H3": 1.31, "Rh1–C5": 2.12, "C2–C5": 1.45, "Rh1–C7": 2.42, "C5–C7": 1.42, "C7–C9": 1.46, "Rh1–C12": 2.27, "C12–C14": 1.48, "C14–C16": 1.47, "C16–C18": 1.45, "Rh1–C20": 2.11, "C12–C20": 1.44, "C18–C20": 1.47}, "bader_charge_e": -0.76, "bader_charges_e": {"Rh1": 0.31, "C2": -0.31, "C5": -0.08, "C7": -0.06, "C9": -0.11, "C12": -0.08, "C14": -0.09, "C16": -0.15, "C18": -0.08, "C20": -0.09, "O22": -0.81}, "work_function_eV": {"clean": 5.42, "with_it": 4.48}, "d_band_centre_of_the_bonded_atoms_when_clean_eV": -1.77, "largest_move_of_a_slab_atom_Å": 0.28, "wavenumbers_cm-1": "1266i 65 97 106 109 124 134 167 177 187 229 261 279 293 300 377 386 408 430 513 548 557 564 586 698 703 745 746 754 760 777 813 849 861 887 902 907 965 966 974 1002 1027 1031 1062 1084 1152 1178 1180 1234 1271 1289 1294 1344 1346 1387 1404 2693 2918 2989 2998 3001 3016 3039 3058 3087 3094", "structure_Å": "Rh1 0.00 0.00 1.94; C2 2.02 -0.70 2.35; H3 2.87 -1.61 1.93; H4 2.69 0.11 2.66; C5 1.09 -1.14 3.36; H6 1.09 -0.68 4.36; C7 0.13 -2.15 3.06; H8 -0.76 -2.20 3.70; C9 0.43 -3.35 2.28; H10 -0.28 -4.15 2.50; H11 1.47 -3.68 2.43; C12 -0.40 1.97 2.99; H13 0.48 2.17 3.61; C14 -1.05 3.06 2.23; H15 -0.87 4.09 2.59; C16 -2.42 2.60 1.97; H17 -3.29 3.31 2.06; C18 -2.56 1.25 2.47; H19 -3.52 0.77 2.66; C20 -1.36 0.93 3.26; H21 -1.42 0.34 4.17; O22 3.99 -2.35 1.57; Rh(s) -2.16 1.12 0.27; Rh(s) -0.91 -1.24 -0.05; Rh(s) 0.58 1.32 -0.08; Rh(s) 1.83 -1.06 0.17; Rh(s) 0.50 -3.46 0.14; Rh(s) -0.77 3.53 0.13; Rh(s) -3.52 3.53 0.04; Rh(s) 3.24 -3.47 0.07; Rh(s) 4.58 -1.14 0.07"}}, "notes": ["Whatever has over nine atoms other than H is in a wider cell than the rest. Each energy is taken against its own cell's clean slab."], "notes_on_the_results": {"doubts": ["Rh(CH2CHCHCH2)(Cp)* has a ring that lies on the slab, and holds its Rh by only one carbon, so it's well on the way to splitting."]}, "run_times": ["a search for a fragment's poses with the learned potential PET-MAD (121 atoms): 1,165 s on 16 vCPUs (AMD EPYC).", "a search for a step's saddles with the learned potential PET-MAD (122 atoms): 3,347 s on 16 vCPUs (AMD EPYC).", "rev-vdW-DF2 search for a saddle and its ends in our DFT code, with the learned potential PET-MAD choosing the steps, 2 runs (122 atoms): 1,247 to 4,716 s each on 16 vCPUs (AMD EPYC, Intel Xeon).", "rev-vdW-DF2 relaxation of a slab in our DFT code (100 atoms): 59 s on 16 vCPUs (AMD EPYC).", "rev-vdW-DF2 single point on a slab in our DFT code, with a search for lower electronic states, 3 runs (100 to 122 atoms): 37 to 1,225 s each on 16 vCPUs (AMD EPYC, Intel Xeon).", "r²SCAN+rVV10 single point on a slab in our DFT code, with a search for lower electronic states, 2 runs (100 to 122 atoms): 352 to 1,063 s each on 16 vCPUs (AMD EPYC, Intel Xeon).", "optB88-vdW single point on a slab in our DFT code, with a search for lower electronic states, 2 runs (100 to 122 atoms): 75 to 135 s each on 16 vCPUs (AMD EPYC).", "RPBE single point on a slab in our DFT code, with a search for lower electronic states, 2 runs (100 to 122 atoms): 57 to 280 s each on 16 vCPUs (AMD EPYC, Intel Xeon).", "searches for saddles and their ends with a learned potential, and not DFT (122 atoms): 14 s on one shared H100.", "rev-vdW-DF2 force constants of an adsorbate by finite differences in our DFT code, 4 runs (122 atoms): 1,183 to 1,701 s each on 16 vCPUs (AMD EPYC, Intel Xeon)."]}